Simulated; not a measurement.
{"formula": "Au2Al", "space_group": "Pnnm", "property": "surface energy and work function", "of": {"face": "(1 0 0)", "termination": "2 Au, with Au at 0.14 Å, 2 Au at 0.31 Å and 2 Al at 1.30 Å beneath it as cut"}, "method": {"name": "r²SCAN on a slab", "program": "dft", "known_error": "In our r²SCAN tests, work functions were 0.2 eV too low on average and up to 0.7 (37 faces of 16 crystals), and five elements' mean surface energies within 21% of measurement; compounds' are untested."}, "notes": ["The surface stress is rough: in our test on one face of a metal, it went from 0.8 to 1.9 N/m with the mesh and the thickness.", "The cut breaks 36.2 Au–Au (2.91 to 2.93 Å) and 10.9 Au–Al (2.65 to 3.08 Å) bonds per nm², for the two new faces together.", "The slab is bare and stoichiometric. A learned potential (PET-OMat) chose its cut and starting positions, from which r²SCAN relaxed it. A reconstruction may have been missed, and no other thickness was tried.", "The values leave out spin–orbit coupling."], "caution": "The crystal's structure or ground state is in some doubt; see the notes after the results.", "values": {"surface_energy_J_per_m2": 1.21, "work_function_eV": 4.92, "tensile_surface_stress_averaged_over_directions_N_per_m": 2.7, "outer_atoms_move_out_from_slab_middle_A": {"Au": 0.18}}, "structure": {"cell": {"a": 8.924, "b": 17.114, "c": 3.225}, "sites": [["Au", "4g", 0.3264, 0.4046, 0], ["Au", "4g", 0.3306, 0.7871, 0], ["Au", "4g", 0.3446, 0.0143, 0], ["Au", "4g", 0.3615, 0.1863, 0], ["Au", "4g", 0.3652, 0.6068, 0], ["Al", "2a", 0, 0, 0], ["Al", "4g", 0.0218, 0.7981, 0], ["Al", "4g", 0.0296, 0.4015, 0]], "relaxed_in": "r²SCAN", "starting_structure": "a calculated one from the Materials Project", "slab": {"atoms": 60, "thickness_A": 17.8, "surface_cell": {"a": 3.22, "b": 17.11, "gamma": 90.0}}}, "ground_state": {"method": "r²SCAN", "program": "dft", "energy_above_hull_meV_per_atom": 9, "magnetic_order": "none"}, "notes_on_the_results": {"notes": ["Another cut of this face gives 1.2 J/m².", "The remaining notes are on the crystal's structure and ground state.", "Another structure of this formula, one built by analogy in space group Cmc2_1, lies 5 meV per atom below the crystal."]}, "run_times": {"this_property": ["The learned potential PET-OMat, first guess at the structure, which DFT may not use (30 atoms): 11 s on 4 vCPUs (AMD EPYC).", "The learned potential PET-OMat, screening and relaxations of candidate slabs, 6 runs: from 10 s (at most 112 atoms) to 6.9 min (at most 146 atoms, 5 faces) on 16 vCPUs (AMD EPYC), summing to 15 min.", "r²SCAN relaxation in a fixed cell, 4 runs (cell with vacuum): from 92 s (30 atoms, 60 k-points, 5 steps) to 15 min (120 atoms, 10 k-points, 7 steps) on 16 vCPUs (Intel Xeon), summing to 23 min.", "r²SCAN single point, 7 runs: from 48 s (30 atoms, 119 k-points, cell with vacuum) to 7.3 min (120 atoms, 21 k-points, cell with vacuum) on 16 vCPUs, summing to 17 min.", "Together these used 15 vCPU-hours.", "These runs were for 4 cuts of its faces together."]}}